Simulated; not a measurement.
{"formula": "Cs6NbF12", "space_group": "R-3", "property": "magnetic ground state among collinear orders", "method": {"name": "r²SCAN", "program": "dft", "known_error": "On oxides and halides that come out as metals without a U in our tests, it told rightly whether a magnet has a net moment or is an antiferromagnet in 25 of 44, and gave moments to 32 of 38 that have no magnetic order. Its competing phases and elements may have used any of our builds. Put on one zero, their energies agreed within 0.13 meV per atom in nine of ten, but about one magnetic run in fifty ended in another state."}, "notes": ["The moments are spins alone, and a site's is that within a sphere whose radius is about 0.4 of its atom's shortest bond.", "A label such as F2 counts that element's sites, in the structure's order.", "r²SCAN can give a metal moments that are too large, or that the real one lacks, and can choose the wrong order."], "caution": "Some of these results are doubtful; see the notes after them.", "structure": {"cell": {"a": 12.73, "c": 11.662}, "sites": [["Cs", "18f", 0.0255, 0.2336, 0.6462], ["Nb", "3a", 0, 0, 0], ["F", "18f", 0.0172, 0.1305, 0.9062], ["F", "18f", 0.0187, 0.2252, 0.3967]], "relaxed_in": "r²SCAN", "starting_structure": "a calculated one from the Alexandria database"}, "values": {"magnetic_order": "ferromagnetic", "kind_of_order_is_decided_in_this_method": false, "net_moment_μB_per_formula_unit": 1.0, "magnetisation_T": 0.021, "site_moments_μB": {"F2": 0.15}, "spin_polarisation_at_fermi_level_percent": -100, "whole_band_gap_of_the_insulating_spin_eV": 3.79, "list_of_orders": [{"order": "parallel spins", "energy_meV_per_magnetic_atom": 0}, {"order": "spins opposed in all of the F2–F2 pairs at 3.66 Å", "energy_meV_per_magnetic_atom": 0.3}, {"order": "spins opposed in 1/3 of the F2–F2 pairs at 3.66 Å (0.2 μB on only 1/3 of the F)", "energy_meV_per_magnetic_atom": 10.7}, {"order": "no moments", "energy_meV_per_magnetic_atom": 19.7}]}, "ground_state": {"method": "r²SCAN", "program": "dft", "energy_above_hull_meV_per_atom": 100}, "notes_on_the_results": {"notes": ["By their coarse meshes of k-points, the list's energies can be several meV off.", "The polarisation is averaged over about 0.1 eV, and is negative since it favours the minority spin.", "The magnetic order is undecided, since the lowest states are too close to rank with confidence. One of them has opposed spins and no net moment, and the values are for another.", "This is the lowest state found from 11 collinear starts. The list's distances and energies, per magnetic atom, are from rougher runs with fewer k-points, on the structure relaxed from parallel spins. With the full k-points, and relaxed only where that promised a gain, the best other state lies 0.2 meV per magnetic atom higher. The atoms that count as magnetic here are half of the F.", "The ground state's Fermi level lies about 0.1 eV below a gap of about 3.2 eV, with 1 hole between them for every 19 atoms. It is a half-metal, with its gap in the majority spin. The crystal's carriers and moments are those of holes in its anions' p bands. A functional without exact exchange spreads such holes too far, and so can a hybrid on the same symmetric structure. A real crystal would probably trap them, on single anions or in bonds between two, and not be a magnetic metal."]}}